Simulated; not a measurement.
{"material": "Pm-3m ZrRu(100) on Pm-3m TiTc(100)", "family": "joints between two conductors", "design": {"substrate": "TiTc", "film": "ZrRu", "fit": 1}, "method": "One abrupt interface between two stoichiometric slabs in vacuum, at 0 K, with the film strained to the substrate. Indices are on the axes of each space group's standard setting. Each crystal was relaxed beforehand in r²SCAN+rVV10 in VASP. The learned potential PET-MAD ranked its faces and endings, and with D3 chose the arrangement, and but for magnetic metals and some other magnets set the film's thinning and inner displacements and each slab's far face, which DFT holds as they are. r²SCAN+rVV10 in our DFT code (PAW, 480 eV, dipole correction) relaxed up to 6 Å on each side of the interface, and the same atoms of each slab alone, for up to three pairs of endings. The values are those of the pair with the highest work of separation less the cost of its two cuts, which is the potential's less what the bare slabs gain in DFT.", "check_against_measurements": {"summary": "The works were compared with published values for 30 pairs. The 6 pairs of solid elements, whose values rest on estimated surface energies, were 0.27 J/m² off (root mean square), but the 24 of a metal on a carbide, nitride or boride, mostly measured as liquid drops and then raised by 28% (the median by which the solid metals' calculated surface energies exceed their liquids' measured surface tensions), were 1.3 J/m² too high on average, and their differences hardly beat predicting none (1.15 against 1.26 J/m²). The work functions of 41 faces, nearly all of elements, were 0.31 eV off, and 0.11 eV too low on average. Works between other compounds, and the distance, are unchecked. About a fifth of the library was added after this comparison: most of its magnets, ordered alloys and semimetals, every crystal of over 24 atoms, and those with Pr, Nd or a noble gas.", "properties": {"work of separation": {"bar": "missed, with an error in a change of 1.18 J/m², against a bar of 0.45 and 1.44 for predicting no change", "least_change_taken_as_resolved": "1.45 J/m²"}, "contact potential": {"bar": "missed, with an error in a change of 0.41 eV, against a bar of 0.30 and 0.82 for predicting no change", "least_change_taken_as_resolved": "0.45 eV"}}}, "warnings": ["Nothing tests how far the two crystals would react in time, or whether this interface could be grown. Other faces, endings or oxygen contents can give very different values."], "caution": "Some of these results are doubtful; see the notes after them.", "substrate": {"formula": "TiTc", "space_group": "Pm-3m", "lattice_lengths_A": [3.088, 3.088, 3.088], "face": "(100)", "cells_in_the_ending": 1, "outer_planes_before_relaxing": "Tc, Ti at 1.5 Å", "on_the_relaxed_bare_face": "each element's outermost atom lies at a depth of 0.0 Å for Tc and 1.5 Å for Ti", "bare_work_function_eV": 4.27}, "film": {"formula": "ZrRu", "space_group": "Pm-3m", "lattice_lengths_A": [3.254, 3.254, 3.254], "face": "(100)", "cells_in_the_ending": 1, "outer_planes_before_relaxing": "Ru, Zr at 1.6 Å", "on_the_relaxed_bare_face": "each element's outermost atom lies at a depth of 0.0 Å for Ru and 1.2 Å for Zr", "note": "The lattice lengths are the unstrained crystal's, and the bare levels the strained film's.", "bare_work_function_eV": 4.06}, "fit": "8 cells of ZrRu(100) on 9 of TiTc(100), with [01-1] along [010], in 85.8 Å² and 136 atoms; the film is strained by +0.7% and +0.7% in the plane and −0.1% along its normal", "values": {"work_of_separation_J_per_m2": 4.73, "shortest_distance_across_A": 2.37, "contact_potential_eV": -0.22}, "standard_errors": {"work_of_separation_J_per_m2": 0.07, "contact_potential_eV": 0.06, "shortest_distance_across_A": 0.06}, "definitions": {"work_of_separation_J_per_m2": "The energy to part the interface into two relaxed slabs, with the film still strained.", "shortest_distance_across_A": "The shortest distance between an atom of the substrate and one of the film.", "contact_potential_eV": "The film's work function less the substrate's, on the bare faces that join.", "standard_errors": "Rough allowances for tied endings, a field in a slab, charge in r²SCAN's bands or a semimetal's gap on the k-mesh. They aren't statistical, and leave out the method's own error."}, "search": ["the learned potential PET-MAD, with D3's dispersion, relaxed 32 placings of 4 pairs of endings, and has a work of separation of 5.17 J/m² for this one", "TiTc ends, before relaxing and in one cell of its face, in Tc, Ti at 1.5 Å", "ZrRu ends, before relaxing and in one cell of its face, in Ru, Zr at 1.6 Å"], "other_endings": ["in the same DFT with ZrRu ending in Zr, Ru at 1.6 Å, which ranks 0.05 J/m² behind: contact potential −0.11 eV and work of separation 4.58 J/m², with a bare work function of 4.17 eV for ZrRu and Zr–Tc nearest across (its joined cell's furthest atom, of Tc, moved 0.97 Å)", "in the same DFT with TiTc ending in Ti, Tc at 1.5 Å, which ranks 0.75 J/m² behind: contact potential +0.70 eV and work of separation 4.17 J/m², with a bare work function of 3.36 eV for TiTc and Ru–Ti nearest across (its joined cell's furthest atom, of Zr, moved 0.62 Å)", "another pair of endings ties with the first, in this ranking or in the potential's alone, so its values could have come first"], "bonding": "shortest distance across 2.37 Å (Ru–Tc, the film's atom first); contacts within 1.17 times their covalent radii and 0.7 Å of both atoms' shortest: Ru–Tc 28.0 per nm² at 2.37–2.85 Å, Zr–Tc 10.5 per nm² at 2.88–3.45 Å, Ru–Ti 4.7 per nm² at 2.96–2.98 Å, Zr–Ti 1.2 per nm² at 3.31 Å", "structure": {"cell_A": [[9.264, 0.0, 0.0], [0.0, 9.264, 0.0], [0.0, 0.0, 38.4]], "symbols": "Ti Tc Ti Tc Ti Tc Ti Tc Ti Tc Ti Tc Ti Tc Ti Tc Ti Tc Ti Tc Ti Tc Ti Tc Ti Tc Ti Tc Ti Tc Ti Tc Ti Tc Ti Tc Ti Tc Ti Tc Ti Tc Ti Tc Ti Tc Ti Tc Ti Tc Ti Tc Ti Tc Ti Tc Ti Tc Ti Tc Ti Tc Ti Tc Ti Tc Ti Tc Ti Tc Ti Tc Zr Ru Zr Ru Zr Ru Zr Ru Zr Ru Zr Ru Zr Ru Zr Ru Zr Ru Zr Ru Zr Ru Zr Ru Zr Ru Zr Ru Zr Ru Zr Ru Zr Ru Zr Ru Zr Ru Zr Ru Zr Ru Zr Ru Zr Ru Zr Ru Zr Ru Zr Ru Zr Ru Zr Ru Zr Ru Zr Ru Zr Ru Zr Ru", "substrate_atoms": 72, "positions_from_the_learned_potential_A": [[0.01, 9.26, 7.44], [1.55, 1.54, 8.72], [0.0, 0.0, 10.36], [1.55, 1.54, 11.85], [0.0, 0.0, 13.38], [1.55, 1.54, 14.97], [0.0, 0.05, 16.41], [1.58, 1.53, 18.12], [0.01, 3.09, 7.44], [1.55, 4.63, 8.72], [0.0, 3.09, 10.36], [1.55, 4.63, 11.85], [0.0, 3.09, 13.43], [1.55, 4.64, 14.97], [0.0, 3.09, 16.61], [1.58, 4.66, 18.12], [0.01, 6.17, 7.44], [1.55, 7.72, 8.72], [0.0, 6.18, 10.36], [1.55, 7.72, 11.85], [0.0, 6.17, 13.39], [1.55, 7.72, 14.94], [0.0, 6.13, 16.4], [1.41, 7.72, 17.91], [3.1, 9.26, 7.44], [4.64, 1.54, 8.72], [3.09, 0.0, 10.36], [4.64, 1.54, 11.85], [3.09, 9.26, 13.4], [4.64, 1.54, 14.94], [3.09, 0.0, 16.48], [4.63, 1.67, 17.88], [3.1, 3.09, 7.44], [4.64, 4.63, 8.72], [3.09, 3.09, 10.36], [4.64, 4.63, 11.85], [3.08, 3.09, 13.38], [4.64, 4.64, 14.94], [3.04, 3.09, 16.39], [4.63, 4.52, 17.88], [3.1, 6.17, 7.44], [4.64, 7.72, 8.72], [3.09, 6.18, 10.36], [4.64, 7.72, 11.85], [3.09, 6.18, 13.4], [4.64, 7.72, 14.97], [3.09, 6.18, 16.47], [4.64, 7.72, 18.13], [6.18, 9.26, 7.44], [7.73, 1.54, 8.72], [6.18, 0.0, 10.36], [7.72, 1.54, 11.85], [6.18, 9.26, 13.4], [7.72, 1.54, 14.97], [6.19, 0.0, 16.48], [7.69, 1.53, 18.12], [6.18, 3.09, 7.44], [7.73, 4.63, 8.72], [6.18, 3.09, 10.36], [7.72, 4.63, 11.85], [6.18, 3.09, 13.38], [7.72, 4.63, 14.97], [6.22, 3.09, 16.39], [7.69, 4.65, 18.12], [6.18, 6.17, 7.44], [7.73, 7.72, 8.72], [6.18, 6.18, 10.36], [7.72, 7.72, 11.85], [6.18, 6.18, 13.4], [7.72, 7.72, 14.94], [6.19, 6.18, 16.48], [7.86, 7.73, 17.91], [4.64, 7.73, 30.96], [4.64, 5.4, 29.44], [4.64, 7.73, 27.74], [4.64, 5.41, 26.13], [4.64, 7.72, 24.6], [4.64, 5.4, 22.98], [4.64, 7.72, 21.54], [4.64, 5.68, 19.9], [0.01, 7.73, 30.96], [0.0, 5.4, 29.44], [0.01, 7.73, 27.74], [0.01, 5.41, 26.13], [0.01, 7.73, 24.56], [0.01, 5.41, 22.83], [0.01, 7.72, 21.45], [0.0, 6.04, 19.5], [2.32, 5.41, 30.96], [2.32, 3.09, 29.44], [2.32, 5.41, 27.74], [2.32, 3.09, 26.13], [2.31, 5.39, 24.46], [2.33, 3.09, 22.84], [2.26, 5.33, 21.14], [3.02, 3.09, 19.49], [4.64, 3.09, 30.96], [4.64, 0.77, 29.44], [4.64, 3.1, 27.74], [4.64, 0.78, 26.13], [4.64, 3.09, 24.57], [4.64, 0.77, 22.98], [4.64, 3.09, 21.48], [4.64, 0.49, 19.9], [6.95, 5.41, 30.96], [6.95, 3.09, 29.44], [6.96, 5.41, 27.74], [6.95, 3.09, 26.13], [6.97, 5.39, 24.46], [6.95, 3.09, 22.84], [7.02, 5.33, 21.14], [6.25, 3.09, 19.48], [0.01, 3.09, 30.96], [0.0, 0.77, 29.44], [0.01, 3.1, 27.74], [0.01, 0.78, 26.13], [0.01, 3.09, 24.25], [0.01, 0.76, 22.83], [0.01, 3.09, 20.01], [0.01, 0.14, 19.5], [2.32, 0.78, 30.96], [2.32, 7.72, 29.44], [2.32, 0.78, 27.74], [2.32, 7.73, 26.13], [2.31, 0.79, 24.46], [2.32, 7.72, 22.97], [2.26, 0.85, 21.14], [2.6, 7.72, 19.9], [6.95, 0.78, 30.96], [6.95, 7.72, 29.44], [6.96, 0.78, 27.74], [6.95, 7.73, 26.13], [6.97, 0.79, 24.46], [6.96, 7.72, 22.97], [7.02, 0.84, 21.14], [6.68, 7.72, 19.9]], "relaxed_positions_A": [[0.01, 9.26, 7.44], [1.55, 1.54, 8.72], [0.0, 0.0, 10.36], [1.55, 1.54, 11.85], [0.0, 0.0, 13.4], [1.54, 1.55, 14.98], [0.0, 0.02, 16.42], [1.58, 1.51, 18.16], [0.01, 3.09, 7.44], [1.55, 4.63, 8.72], [0.0, 3.09, 10.36], [1.55, 4.63, 11.85], [0.0, 3.09, 13.44], [1.54, 4.62, 14.98], [0.0, 3.09, 16.66], [1.58, 4.67, 18.16], [0.01, 6.17, 7.44], [1.55, 7.72, 8.72], [0.0, 6.18, 10.36], [1.55, 7.72, 11.85], [0.0, 6.17, 13.4], [1.56, 7.72, 14.95], [0.0, 6.16, 16.42], [1.57, 7.72, 17.91], [3.1, 9.26, 7.44], [4.64, 1.54, 8.72], [3.09, 0.0, 10.36], [4.64, 1.54, 11.85], [3.09, 9.26, 13.4], [4.64, 1.54, 14.95], [3.09, 0.0, 16.46], [4.64, 1.54, 17.92], [3.1, 3.09, 7.44], [4.64, 4.63, 8.72], [3.09, 3.09, 10.36], [4.64, 4.63, 11.85], [3.09, 3.09, 13.4], [4.64, 4.64, 14.95], [3.07, 3.09, 16.42], [4.64, 4.64, 17.92], [3.1, 6.17, 7.44], [4.64, 7.72, 8.72], [3.09, 6.18, 10.36], [4.64, 7.72, 11.85], [3.09, 6.18, 13.4], [4.64, 7.72, 14.95], [3.09, 6.18, 16.46], [4.64, 7.72, 18.16], [6.18, 9.26, 7.44], [7.73, 1.54, 8.72], [6.18, 0.0, 10.36], [7.72, 1.54, 11.85], [6.18, 9.26, 13.4], [7.73, 1.55, 14.98], [6.18, 0.0, 16.46], [7.69, 1.51, 18.16], [6.18, 3.09, 7.44], [7.73, 4.63, 8.72], [6.18, 3.09, 10.36], [7.72, 4.63, 11.85], [6.18, 3.09, 13.4], [7.73, 4.62, 14.98], [6.2, 3.09, 16.42], [7.69, 4.67, 18.16], [6.18, 6.17, 7.44], [7.73, 7.72, 8.72], [6.18, 6.18, 10.36], [7.72, 7.72, 11.85], [6.18, 6.18, 13.4], [7.72, 7.72, 14.95], [6.18, 6.18, 16.46], [7.71, 7.72, 17.91], [4.64, 7.72, 31.08], [4.64, 5.4, 29.55], [4.64, 7.72, 27.86], [4.64, 5.4, 26.25], [4.64, 7.72, 24.7], [4.64, 5.4, 23.1], [4.64, 7.72, 21.61], [4.64, 5.62, 20.08], [0.01, 7.72, 31.08], [0.01, 5.4, 29.55], [0.01, 7.72, 27.86], [0.01, 5.4, 26.25], [0.01, 7.72, 24.67], [0.01, 5.38, 23.0], [0.01, 7.72, 21.57], [0.0, 6.25, 19.38], [2.32, 5.4, 31.08], [2.32, 3.08, 29.55], [2.33, 5.41, 27.86], [2.32, 3.09, 26.25], [2.31, 5.39, 24.58], [2.3, 3.09, 23.0], [2.23, 5.31, 21.21], [3.15, 3.09, 19.4], [4.64, 3.09, 31.08], [4.64, 0.77, 29.55], [4.64, 3.09, 27.86], [4.64, 0.77, 26.25], [4.64, 3.09, 24.67], [4.64, 0.78, 23.1], [4.64, 3.09, 21.57], [4.64, 0.56, 20.08], [6.96, 5.4, 31.08], [6.95, 3.08, 29.55], [6.96, 5.41, 27.86], [6.95, 3.09, 26.25], [6.97, 5.39, 24.58], [6.98, 3.09, 23.0], [7.05, 5.31, 21.22], [6.12, 3.09, 19.4], [0.01, 3.09, 31.08], [0.01, 0.77, 29.55], [0.01, 3.09, 27.86], [0.01, 0.77, 26.25], [0.01, 3.09, 24.47], [0.01, 0.79, 23.0], [0.0, 3.09, 19.98], [0.0, -0.08, 19.38], [2.32, 0.77, 31.08], [2.32, 7.72, 29.55], [2.33, 0.78, 27.86], [2.32, 7.72, 26.25], [2.31, 0.79, 24.58], [2.31, 7.72, 23.1], [2.23, 0.86, 21.21], [2.53, 7.72, 20.08], [6.96, 0.77, 31.08], [6.95, 7.72, 29.55], [6.96, 0.78, 27.86], [6.95, 7.72, 26.25], [6.97, 0.79, 24.58], [6.96, 7.72, 23.1], [7.05, 0.86, 21.22], [6.74, 7.72, 20.08]], "largest_force_eV_per_A": 0.051}, "notes_on_the_results": {"warnings": ["The joined cell has rearranged, moving an atom of Zr in ZrRu by 1.4 Å, and another search could end elsewhere.", "The crystals have begun to react or mix, and the values include that. These atoms have lost at least half of their shortest bonds to their own crystal, and are bonded to the other: 1 Zr of ZrRu (from Ru to Tc)."]}, "run_times": ["structure search with the learned potential PET-MAD and D3 (136 atoms): 242 s on 16 vCPUs (AMD EPYC).", "r²SCAN+rVV10 relaxation of a slab in our DFT code, 7 runs (64 to 136 atoms): 53 to 980 s each on 16 vCPUs (AMD EPYC, Intel Xeon).", "r²SCAN+rVV10 single point of a slab in our DFT code, 3 runs (136 atoms): 262 to 493 s each on 60 vCPUs (AMD EPYC, Intel Xeon).", "r²SCAN+rVV10 single point of a slab in our DFT code, 4 runs (64 to 72 atoms): 33 to 124 s each on 16 vCPUs (AMD EPYC)."]}